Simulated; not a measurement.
{"formula": "Ca3Ni2V3O12", "space_group": "I-42d", "property": "magnetic ground state among collinear orders", "method": {"name": "r²SCAN+U (U = 2.4 eV on Ni and 1 eV on V)", "program": "dft", "known_error": "On oxides and halides with a U in our tests, it told rightly whether a magnet has a net moment or is an antiferromagnet in 158 of 184, missed measured ordered moments by 0.3 μB on average, and gave an order to 10 of 11 that really have none. Its competing phases and elements may have used any of our builds. Put on one zero, their energies agreed within 0.13 meV per atom in nine of ten, but about one magnetic run in fifty ended in another state."}, "notes": ["The moments are spins alone, and a site's is that within a sphere whose radius is about 0.4 of its atom's shortest bond.", "A label such as V4 counts that element's sites, in the structure's order.", "In our tests on oxides, the gap in r²SCAN with a U missed measured ones by 0.5 eV on average, and was about as often too wide as too narrow.", "With a U, an order of the d orbitals can distort a crystal far more than it really does."], "caution": "Some of these results are doubtful; see the notes after them.", "structure": {"cell": {"a": 12.404, "c": 12.338}, "sites": [["Ca", "8c", 0, 0, 0.2481], ["Ca", "8d", 0.1259, 0.25, 0.125], ["Ca", "8d", 0.6267, 0.25, 0.125], ["Ni", "16e", 0.0052, 0.2471, 0.3686], ["V", "4a", 0, 0, 0], ["V", "4b", 0, 0, 0.5], ["V", "8d", 0.3763, 0.25, 0.125], ["V", "8d", 0.8756, 0.25, 0.125], ["O", "16e", 0.0301, 0.6908, 0.0321], ["O", "16e", 0.0368, 0.2017, 0.7225], ["O", "16e", 0.0468, 0.5982, 0.3359], ["O", "16e", 0.0559, 0.0918, 0.4124], ["O", "16e", 0.1519, 0.7092, 0.8277], ["O", "16e", 0.1575, 0.2197, 0.9326]], "relaxed_in": "r²SCAN+U (U = 2.4 eV on Ni and 1 eV on V)", "starting_structure": "a calculated one from the Materials Project"}, "values": {"magnetic_order": "ferrimagnetic", "kind_of_order_is_decided_in_this_method": false, "net_moment_μB_per_formula_unit": 3.0, "magnetisation_T": 0.15, "site_moments_μB": {"Ni": 1.67, "V4": -0.69, "V3": 0.04, "V1": 0.04, "V2": 0.05, "O6": 0.04, "O1": 0.04}, "list_of_orders": [{"order": "parallel spins with the moments on V reversed", "energy_meV_per_magnetic_atom": -31}, {"order": "spins opposed in 3/4 of the Ni–V pairs at 3.46 Å, none of the V–V pairs at 3.79 Å and 3/8 of the Ni–Ni pairs at 5.36 Å", "energy_meV_per_magnetic_atom": -23}, {"order": "spins opposed in 5/6 of the Ni–V pairs at 3.46 Å, 1/4 of the V–V pairs at 3.79 Å and 1/4 of the Ni–Ni pairs at 5.36 Å", "energy_meV_per_magnetic_atom": -23}, {"order": "parallel spins", "energy_meV_per_magnetic_atom": 0}]}, "ground_state": {"method": "r²SCAN+U", "program": "dft", "energy_above_hull_meV_per_atom": 0}, "notes_on_the_results": {"notes": ["By their coarse meshes of k-points, the list's energies can be several meV off.", "The crystal's relaxation began in space group Ia-3d with 80 atoms in the primitive cell, and didn't keep that symmetry.", "The lowest calculated mixture of competing phases rests on the fitted energy of Ni, with which that metal's compounds are usually off by 0.1 eV for each of its atoms, and seldom by over 0.3. Alloys and other metal-rich compounds of Ni are left out in r²SCAN+U, and one of them might lower the mixture.", "The magnetic order is undecided, since the states that were compared may fill their orbitals differently. The values are for the one that ends lowest. Spins are opposed in all of the Ni–V4 pairs at 3.41 Å and in all at 3.43 Å.", "This is the lowest state found from 79 collinear starts. The list's distances and energies, per magnetic atom, are from rougher runs with fewer k-points, on the structure relaxed from parallel spins. The order that ends lowest has all of Ni–V at 3.46 Å and none of Ni–Ni at 5.36 Å opposed. With the two compared states relaxed and with the full k-points, this state lies 72 meV per magnetic atom below parallel spins. The list leaves out further states, from −22 up. The atoms that count as magnetic here are all of the Ni and 1/3 of the V.", "This order ends lower than any in the list, after a relaxation that shifts atoms by up to 0.11 Å.", "The starting structure's symmetry leaves electrons in a partly filled degenerate level, which this order's lower symmetry splits. Parallel spins weren't found with it split alike, so the difference between the two isn't a coupling of spins alone.", "The electrons with a U may settle in several states, and this is the lowest that a search found in this cell. The orbitals with a U have less symmetry than the starting structure, and the atoms were free to follow."]}}